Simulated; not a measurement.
{"step": "O–H → H on another O, sought towards the channel's middle, in a cell of charge +1", "site": "one of the stack's own O atoms", "place": "3.0 Å into the amorphous HfO₂ from interface 2, amorphous InGa₃Zn₂O₈ over amorphous HfO₂", "stack": "amorphous HfO₂ on amorphous InGa₃Zn₂O₈", "series": ["a proton's hop in amorphous HfO₂, towards the channel's middle, in a stack of amorphous HfO₂ on amorphous InGa₃Zn₂O₈, by its depth at interface 2, amorphous InGa₃Zn₂O₈ over amorphous HfO₂"], "model": "The clean cell has 260 atoms and is 11.0 × 11.0 Å in the plane. It repeats 14 Å of amorphous InGa₃Zn₂O₈ and 12 Å of amorphous HfO₂, with no vacuum. The periodic stack has 14 Å of amorphous InGa₃Zn₂O₈ and 12 Å of amorphous HfO₂, with two abrupt interfaces and no hydrogen. Both glasses were melted and quenched together, with walls to keep their cations from mixing, on the learned potential NEP89, and then annealed on the learned potential PET-MAD, while a restraint kept the layers from polarising along the normal. This one was chosen from 8 that r²SCAN relaxed, by their energies, gaps, built-in fields and odd coordinations. It was quenched as InGaZnO₄, and Ga then replaced half of the In, evenly in depth and on the sites with fewer neighbours. r²SCAN aged it by keeping whichever of 601 local disturbances lowered it, and relaxed its atoms and its period at a fixed area. The glass rearranged on that replacement, with atoms moving by up to 2.3 Å, so a site may have other neighbours than in the InGaZnO₄ stack. It is one model of many possible local structures.", "method": "Plane-wave PAW DFT in our DFT code, with waves that fade out about a cutoff of 510 eV and end at 561, the one k-point (¼, ¼, ¼) and 0.01 eV of Gaussian smearing. A model of springs sketched routes for this step, with its possible partners and the sides from which they meet. PET-MAD and another learned potential followed those, and proposed 2 routes. The meta-GGA r²SCAN took a single point at each one's top, and relaxed the ends of each, with all atoms free in a fixed lattice. It ran a climbing-image nudged elastic band of five inner images on 1 of them. The screened hybrid HSE06 then relaxed that route's ends and band again. The values in the double range-separated hybrid HISS are single points on HSE06's structures. A charge's periodic images are removed by this study's own solution of Komsa and Pasquarello's model for layered dielectrics. A band edge is the bulk's in the same functional, lined up by the potential in its layer. Every functional's start, top and end were solved with a search for lower electronic states. This is one step at one site of one model, and another mechanism can be lower. The energies have no vibrations, tunnelling or temperature.", "known_errors": "Against 10 measured activation energies of H₂'s reaction with dangling bonds and of the H's loss, with zero-point terms, HSE06 was 0.35 eV off on average (16% of their size). That missed our marks, but beat predicting no change between like cases. The others' mean misses were: HISS 0.36 eV (17%), r²SCAN 0.39 eV (18%). At the Si and Ge of a channel, its barriers counted from H₂ in the gas were on average 0.33 eV too low (21%), and its energies to free an H atom 0.48 eV too high (18%). Some of the measured barriers count from H₂ dissolved in the oxide, which could move that first error by 0.1 eV (6%) either way. Those are all in Si, SiGe, SiC or SiO₂, and no other material's, passivant's or step's energy was checked. In 162 cases drawn at random, a wider search from another seed found a top over 0.1 eV lower in r²SCAN for 11, by up to 1.05 eV (65% of its barrier). In 124 cases, VASP's r²SCAN barrier on the same structures differed by 0.01 eV on average (0.9%).", "conventions": "The reaction energy is the end's less the start's. Each is this route's own local minimum, with the reactants or the products side by side, and their lowest form can lie well under it. Atoms keep their numbers in the clean stack, but for added ones and the site's own H, which follow those, and z runs across the layers. Each near atom is given in one periodic image, so a bond may cross the cell's edge. An IAO charge is an atom's charge in our DFT code's intrinsic atomic orbitals. This thin cell's gap is wider than the bulk's, so it can hold a carrier on atoms that it would leave in a thick layer.", "bonds_in_HSE06": {"broken": ["O125–Hf155", "O219–H261"], "formed": ["O125–H261"]}, "barrier_eV": {"HSE06": 1.4, "HISS": 1.52, "r²SCAN": 1.31}, "reverse_barrier_eV": {"HSE06": 1.28, "HISS": 1.39, "r²SCAN": 1.19}, "reaction_energy_eV": {"HSE06": 0.12, "HISS": 0.13, "r²SCAN": 0.13}, "agreement_of_the_functionals": {"spread_of_the_barrier": "0.21 eV, or 15% of HSE06's barrier", "all_give_the_reaction_energy_one_sign": true}, "paths": {"HSE06": {"distance_along_it_angstrom": [0.0, 0.81, 1.59, 2.4, 3.14, 4.03, 4.81], "uncorrected_energy_eV": [0.0, 0.04, 0.52, 1.41, 0.39, 0.15, 0.12], "lengths_angstrom": {"O125–Hf155": [2.65, 2.65, 2.64, 2.77, 2.76, 2.8, 3.03], "O125–H261": [3.29, 3.13, 2.35, 1.34, 0.98, 0.96, 0.96], "O219–H261": [0.97, 0.97, 0.97, 1.21, 2.05, 2.77, 3.32]}}, "r²SCAN": {"distance_along_it_angstrom": [0.0, 0.72, 1.57, 2.28, 3.0, 3.81, 4.66], "uncorrected_energy_eV": [0.0, 0.01, 0.58, 1.33, 0.38, 0.14, 0.13], "lengths_angstrom": {"O125–Hf155": [2.6, 2.6, 2.6, 2.72, 2.72, 2.74, 3.01], "O125–H261": [3.27, 3.1, 2.22, 1.35, 0.98, 0.97, 0.97], "O219–H261": [0.98, 0.98, 0.98, 1.22, 2.04, 2.69, 3.32]}}}, "hydrogen's_vibrations_in_r²SCAN": {"moving_atoms_with_all_others_held": ["H261"], "harmonic_modes_per_cm": {"start": [699, 811, 3453], "top": ["1327i", 1255, 1613], "end": [494, 839, 3616]}, "zero_point_energy_to_add_eV": {"barrier": {"H": -0.13, "D": -0.092}, "reverse_barrier": {"H": -0.129, "D": -0.091}, "reaction_energy": {"H": -0.001, "D": -0.001}}}, "rates": {"about": "Estimates as (kT/h) exp(−barrier/kT), with any zero-point term above, and with no entropy or tunnelling. They are for atoms that already lie as at that end, so the supply of a reactant isn't in them. A barrier under 0.15 eV has none, nor has a path with no top between its ends, or an end that is held or that lies over a dip. The isotope ratio is from the harmonic partition functions of the modes above. An error of 0.1 eV is a factor of 18 at 125 °C, and of 6 at 400 °C.", "forward at 125 °C": {"log10_per_second": {"HSE06": -3.2, "HISS": -4.7, "r²SCAN": -2.0}, "spread_in_decades": 2.7, "rate_over_that_with_D_for_every_moving_H": 3.5}, "forward at 400 °C": {"log10_per_second": {"HSE06": 3.6, "HISS": 2.7, "r²SCAN": 4.3}, "spread_in_decades": 1.6, "rate_over_that_with_D_for_every_moving_H": 2.3}, "reverse at 125 °C": {"log10_per_second": {"HSE06": -1.7, "HISS": -3.0, "r²SCAN": -0.5}, "spread_in_decades": 2.5, "rate_over_that_with_D_for_every_moving_H": 3.6}, "reverse at 400 °C": {"log10_per_second": {"HSE06": 4.5, "HISS": 3.7, "r²SCAN": 5.2}, "spread_in_decades": 1.5, "rate_over_that_with_D_for_every_moving_H": 2.4}}, "electrons_in_HSE06": {"gap of amorphous InGa₃Zn₂O₈, eV": 2.86, "start": {"iao_charges": {"H261": 0.39, "O125": -0.93, "O219": -0.76}}, "top": {"iao_charges": {"H261": 0.36, "O125": -0.83, "O219": -0.78}}, "end": {"iao_charges": {"H261": 0.36, "O125": -0.81, "O219": -0.77}}}, "ends_in_HSE06": {"start": [{"atom": "H261", "bonds_angstrom": {"O219": 0.97}}, {"atom": "O125", "bonds_angstrom": {"Hf162": 2.05, "Zn50": 2.062, "In39": 2.226, "Hf155": 2.647}, "bond_angles_degrees": [83.9, 87.7, 91.2, 116.9, 127.0, 140.0]}, {"atom": "O219", "bonds_angstrom": {"H261": 0.97, "Hf145": 2.193, "Hf166": 2.243, "Hf162": 2.461}, "bond_angles_degrees": [98.1, 98.5, 99.8, 111.4, 115.0, 126.5]}], "end": [{"atom": "H261", "bonds_angstrom": {"O125": 0.961}}, {"atom": "O125", "bonds_angstrom": {"H261": 0.961, "Hf162": 2.19, "In39": 2.251}, "bond_angles_degrees": [99.4, 115.5, 133.4]}, {"atom": "O219", "bonds_angstrom": {"Hf145": 2.04, "Hf166": 2.048, "Hf162": 2.241}, "bond_angles_degrees": [100.9, 103.7, 116.9]}]}, "near_atoms_in_HSE06_angstrom": {"start": {"H261": [0.12, -0.13, -1.37], "O219": [-0.22, 0.78, -1.28], "O125": [-0.79, -0.51, 1.77], "Hf162": [-2.01, 0.33, 0.35], "O106": [-0.3, -2.1, -0.68], "O204": [-0.99, 2.09, 0.69], "Hf145": [0.77, 2.47, -0.3], "O225": [1.66, 1.58, 1.41], "O100": [2.41, -0.96, -0.89], "In39": [0.78, 0.52, 2.97], "O258": [2.51, 1.54, -1.01], "O247": [-2.72, 0.28, -1.6], "Hf166": [-1.52, 1.46, -2.98], "Hf151": [1.71, -2.78, -0.38], "O256": [-2.92, -1.58, 0.61], "Hf155": [-1.48, -2.95, 1.0], "O61": [2.66, -0.55, 2.26], "Hf158": [2.67, 0.36, -2.62], "O194": [0.99, 0.1, -3.66], "O192": [0.61, -3.49, 1.31], "O184": [0.14, 3.79, -1.63], "Zn50": [-1.67, -1.06, 3.55], "O230": [-1.23, -2.93, 3.11], "O70": [0.37, -1.06, 4.32], "O202": [-0.03, 2.55, -3.8]}, "top, those over 0.1 Å from the start": {"H261": [0.0, 0.0, 0.0], "O219": [-0.12, 0.69, -0.98], "O125": [-0.38, -0.46, 1.21], "O106": [-0.29, -2.3, -0.72], "O204": [-1.07, 2.11, 0.81], "Hf145": [0.69, 2.51, -0.18], "Hf166": [-1.21, 1.23, -2.77], "O194": [0.86, 0.16, -3.59], "O184": [0.17, 3.63, -1.7], "Zn50": [-1.77, -1.1, 3.7], "O230": [-1.24, -2.75, 2.99], "O202": [-0.14, 2.55, -3.91]}, "end, those over 0.1 Å from the start": {"H261": [0.09, -1.11, 1.4], "O219": [-0.29, 0.86, -1.25], "O125": [-0.48, -0.38, 1.69], "Hf162": [-1.92, 0.33, 0.2], "O106": [-0.33, -2.22, -0.64], "O204": [-0.98, 2.11, 0.8], "Hf145": [0.72, 2.37, -0.32], "In39": [0.93, 0.65, 3.1], "Hf166": [-1.4, 1.37, -2.9], "O256": [-2.76, -1.57, 0.65], "Hf155": [-1.53, -3.14, 0.95], "O230": [-1.22, -2.86, 3.04]}}, "run_times": ["r²SCAN relaxation in our DFT code (260 atoms): 227 s on 16 vCPUs (AMD EPYC).", "r²SCAN single point with a search for lower states in our DFT code, 4 runs (260 to 261 atoms): 201 to 272 s each on 32 vCPUs (AMD EPYC).", "sketches of the reaction's routes from a model of springs: 7 s on 2 vCPUs (AMD EPYC).", "searches for saddles and their ends with a learned potential, and not DFT (261 atoms): 15 s on one shared H100.", "r²SCAN single point in our DFT code, 2 runs (261 atoms): 95 s each on 16 vCPUs (AMD EPYC).", "r²SCAN relaxation of a reaction's end in our DFT code, 4 runs (261 atoms): 204 to 271 s each on 16 vCPUs (AMD EPYC).", "search of the reaction's routes with the learned potential PET-MAD (261 atoms): 419 s on 16 vCPUs (AMD EPYC).", "r²SCAN elastic band in our DFT code (261 atoms): 815 s on 32 vCPUs (AMD EPYC).", "HSE06 relaxation in our DFT code (260 atoms): 405 s on 32 vCPUs (AMD EPYC).", "HSE06 single point with a search for lower states in our DFT code (260 atoms): 1,134 s on 32 vCPUs (AMD EPYC).", "HSE06 relaxation of a reaction's end in our DFT code, 2 runs (261 atoms): 25 to 27 s each on one H200.", "HSE06 elastic band in our DFT code (261 atoms): 126 s on one H200.", "HSE06 single point with a search for lower states in our DFT code, 3 runs (261 atoms): 61 to 67 s each on one H200.", "HISS single point with a search for lower states in our DFT code, 3 runs (261 atoms): 79 to 90 s each on one H200.", "HISS single point with a search for lower states in our DFT code (260 atoms): 1,857 s on 32 vCPUs (Intel Xeon).", "r²SCAN displacements of hydrogen in our DFT code, 3 runs (261 atoms): 348 to 785 s each on 16 vCPUs (AMD EPYC, Intel Xeon)."]}